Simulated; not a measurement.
{"formula": "BaCaBiBr", "space_group": "R-3m", "property": "refractive index and optical absorption", "method": {"name": "r²SCAN+rVV10 by independent particles, moved to HSE06's gap, without excitons, local fields, phonons or spin–orbit coupling", "program": "dft", "known_error": "In our tests on 54 crystals with direct gaps over 1.2 eV, it missed the refractive index measured below the gap by 3% on average, while Abbe numbers were about a quarter too high, and absorption near the edge was often only half the measured."}, "notes": ["If p, d or f levels of Bi form a band edge, spin–orbit coupling mixes them, which can brighten a weak or forbidden transition, though not one that parity forbids, and can shrink the spread between polarisations.", "The onsets share the error of HSE06's gap. In our tests on 56 compounds of Tl, Pb or Bi, HSE06 without spin–orbit coupling missed the measured gap by 0.5 eV on average, and was usually too wide.", "Coordinates of k are in the reciprocal axes of the conventional cell.", "The remaining notes are on the crystal's structure and ground state.", "Without spin–orbit coupling, the gap in r²SCAN+rVV10 of a compound of Pb, Bi or Po can be far wider than the real one, as it is in PbTe and Bi₂Te₃.", "With spin–orbit coupling a gap in r²SCAN+rVV10 is usually too narrow, so it needn't be nearer the real one than the gap without."], "caution": "Some of these results are doubtful; see the notes after them.", "values": {"refractive_index_at_long_wavelengths": 2.44, "electronic_permittivity": 5.95, "refractive_index_at_589_nm": 2.79, "refractive_index_at_589_nm_by_polarisation": {"across c": 2.82, "along c": 2.72}, "birefringence_at_long_wavelengths": 0.034, "birefringence_at_589_nm": 0.106, "abbe_number": null, "onset_of_direct_absorption_at_1_per_μm_eV": 2.59, "onset_above_band_gap_eV": 0.12, "onset_of_direct_absorption_at_10_per_μm_eV": 2.72, "direct_absorption_at_589_nm_per_μm": 0, "efficiency_of_an_ideal_solar_cell_0.5_μm_thick_by_direct_absorption_percent": 10.5}, "structure": {"cell": {"a": 5.276, "c": 38.902}, "sites": [["Ba", "6c", 0, 0, 0.1084], ["Ca", "6c", 0, 0, 0.3035], ["Bi", "6c", 0, 0, 0.3874], ["Br", "6c", 0, 0, 0.1954]], "relaxed_in": "r²SCAN+rVV10", "starting_structure": "a calculated one from the Alexandria database"}, "ground_state": {"method": "r²SCAN+rVV10", "program": "dft", "energy_above_hull_meV_per_atom": 24, "magnetic_order": "none"}, "notes_on_the_results": {"notes": ["Every transition is moved up by 0.27 eV, which makes the least direct gap 2.54 eV, as in HSE06. The band gap in HSE06 is 2.46 eV, and without phonons nothing is absorbed between the two.", "The transition across r²SCAN+rVV10's least direct gap, at the zone-boundary point k = (0, 0.5, 1), is forbidden or nearly so: its Kane energy 2|p|²/m is under 0.01 eV. The first transition at that point whose mean Kane energy is 1 eV or more lies 0.07 eV higher.", "Some polarisation reaches 1 per μm at 2.58 eV, and at 2.76 eV all of them do, a spread of 0.18 eV. By axis, it is first reached at 2.58 eV across c and 2.76 eV along c.", "Up to 10 eV, the mean ε₂, smoothed by 0.1 eV, has peaks of 10 at 3.3 eV, 7.4 at 4.3 eV, 5.9 at 5.4 eV and 3.3 at 8.1 eV.", "The mean index rises by 0.5327 from 656 to 486 nm, for an Abbe number of 3.4, which doesn't count, since the crystal absorbs at or near those wavelengths.", "Sunlight (AM1.5G) offers 6.6 mA/cm² above the band gap of 2.46 eV, of which a film 500 nm thick on a mirror, with no reflection at its front, absorbs 5.3 by direct transitions. With only the radiative loss of a perfect absorber with that gap, a film's efficiency would be 10.5%.", "Spin–orbit coupling, which is left out, narrows the least direct gap by 0.47 eV, and may move the onsets by as much. The absorption at 589 nm could then be much stronger. A solar cell's efficiency could be far from this one."]}, "run_times": {"this_property": ["HSE06 single point with band energies (8 atoms, 49 k-points, bands at 3 k-points): 29 s on 16 vCPUs (Intel Xeon).", "r²SCAN+rVV10 single point with independent-particle optics (8 atoms, 64 k-points, 115 bands, k·p interpolation between the k-points): 34 s on 4 vCPUs (Intel Xeon).", "r²SCAN+rVV10 single point with independent-particle optics (8 atoms, 64 k-points, 1 k-point for the optics, 38 empty bands): 22 s on 4 vCPUs (Intel Xeon).", "Together these used 11 vCPU-minutes."]}}